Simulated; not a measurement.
{"formula": "Ag5AuF8", "space_group": "I-4", "property": "electronic permittivity and Born charges", "method": {"name": "HSE06 perturbation theory, with the ions held, on the structure from r²SCAN", "program": "dft", "known_error": "In our tests of HSE06 on 19 crystals without moments, the electronic permittivity was typically 2% from the measured one, and at worst 35% too low."}, "notes": ["The indices and the reflectance, at normal incidence, hold well below the gap and above the vibrations, and the polarisability is by Clausius and Mossotti's relation. A single permittivity is a mean over directions, and the single index and the reflectance follow from the mean electronic permittivity. The principal indices are listed lowest first, and the birefringence is their spread.", "Tensors have x along a and y in the plane of a and b, and a Born tensor is that of the atom at its site's listed position, with a row for each direction of the field. An element's sites are numbered in the structure's order.", "The structure's stability wasn't tested in HSE06.", "The values leave out spin–orbit coupling.", "The remaining notes are on the crystal's structure and ground state.", "r²SCAN puts Cu's and Ag's filled d levels too high, so such a compound's gap is typically 1 to 2 eV too narrow, and can close."], "caution": "Some of these results are doubtful; see the notes after them.", "values": {"electronic_permittivity": 3.46, "refractive_index": 1.86, "principal_refractive_indices": [1.765, 1.905, 1.905], "birefringence": 0.139, "reflectance_below_the_gap": 0.09, "electronic_polarisability_Å3_per_formula_unit": 21.1, "electronic_permittivity_tensor": [[3.63, 0, 0], [0, 3.63, 0], [0, 0, 3.12]], "born_charges_e": [{"site": "Ag1", "mean": 1.39, "tensor": [[1.58, -0.04, 0], [0.04, 1.58, 0], [0, 0, 1.0]]}, {"site": "Ag2", "mean": 1.37, "tensor": [[1.5, -0.3, -0.04], [-0.32, 1.25, -0.1], [-0.03, -0.06, 1.37]]}, {"site": "Au", "mean": 2.35, "tensor": [[2.88, 0.13, 0], [-0.13, 2.88, 0], [0, 0, 1.3]]}, {"site": "F1", "mean": -0.97, "tensor": [[-0.59, -0.01, 0.08], [0.08, -1.64, 0.08], [0.08, 0.03, -0.69]]}, {"site": "F2", "mean": -1.33, "tensor": [[-1.34, -0.04, -0.09], [-0.06, -1.4, 0.02], [-0.09, 0.05, -1.26]]}]}, "structure": {"cell": {"a": 7.08, "c": 7.847}, "sites": [["Ag", "2a", 0, 0, 0], ["Ag", "8g", 0.1178, 0.2703, 0.6039], ["Au", "2c", 0, 0.5, 0.25], ["F", "8g", 0.0248, 0.224, 0.2594], ["F", "8g", 0.1128, 0.3146, 0.9223]], "relaxed_in": "r²SCAN", "starting_structure": "a calculated one from the Alexandria database"}, "ground_state": {"method": "r²SCAN", "program": "dft", "energy_above_hull_meV_per_atom": 45, "magnetic_order": "none"}, "notes_on_the_results": {"notes": ["Where the gap without exact exchange is narrow or closed, as it is here, HSE06's electronic permittivity can be far off."]}, "run_times": {"this_property": ["HSE06 single point (14 atoms, 45 k-points): 33 s on 16 vCPUs (Intel Xeon).", "HSE06 DFPT permittivity and Born charges with their ground state (14 atoms, 45 k-points, further k-points of its own for the field's response): 2.3 min on 16 vCPUs (Intel Xeon).", "Together these used 45 vCPU-minutes."]}}